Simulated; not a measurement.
{"formula": "LaZrSbO6", "space_group": "P312", "property": "effective masses", "method": {"name": "r²SCAN without spin–orbit coupling or phonons, as the bare bands' conductivity masses, averaged over each edge's carriers at 300 K", "program": "The DFT code and BoltzTraP2 26.3.1", "known_error": "We have no test on bands as narrow as its holes', whose masses depend strongly on the functional, and whose real carriers often hop as small polarons, while in our tests the electrons' masses of 12 semiconductors were 8% off HSE06's."}, "notes": ["A carrier's mass is the harmonic mean over directions.", "The distance to the next band is the least at one k-point, among the states within 0.1 eV of the edge.", "The remaining notes are on the crystal's structure and ground state.", "The gap in r²SCAN is typically 20 to 30% too narrow, by our tests."], "structure": {"cell": {"a": 5.419, "c": 5.141}, "sites": [["La", "1a", 0, 0, 0], ["Zr", "1d", "1/3", "2/3", 0.5], ["Sb", "1f", "2/3", "1/3", 0.5], ["O", "6l", 0.3749, 0.0154, 0.2846]], "relaxed_in": "r²SCAN", "starting_structure": "a calculated one, made by putting other elements into a structure from the Materials Project or the Crystallography Open Database and relaxing it with the learned potential PET-OMat"}, "values": {"electron_mass_mₑ": 0.63, "electron_masses_by_direction_mₑ": {"in the ab plane": 0.56, "along c": 0.82}, "electron_density_of_states_mass_mₑ": 0.62, "effective_density_of_conduction_states_at_300_K_per_cm3": 1.2e+19, "conduction_bottom_at": "Γ", "distance_to_the_next_conduction_band_eV": 1.63, "hole_mass_mₑ": 6.8, "hole_masses_by_direction_mₑ": {"in the ab plane": 9.4, "along c": 4.3}, "hole_density_of_states_mass_mₑ": 16, "effective_density_of_valence_states_at_300_K_per_cm3": 1.6e+21, "valence_top_at": "Γ", "distance_to_the_next_valence_band_eV": 0.03}, "ground_state": {"method": "r²SCAN", "program": "dft", "energy_above_hull_meV_per_atom": 50, "magnetic_order": "none"}, "run_times": {"this_property": ["r²SCAN single point with band energies, 2 runs (9 atoms, 81 k-points): 13 s (bands at 65 k-points) and 13 s (bands at 86 k-points) on 4 vCPUs (AMD EPYC).", "r²SCAN single point with band energies, 3 runs (9 atoms, 81 k-points): from 11 s to 14 s (both of those: bands at 320 k-points) on 16 vCPUs (AMD EPYC), summing to 38 s.", "BoltzTraP2, band interpolation and Boltzmann transport (9 atoms, 6 bands, 399 irreducible k-points): 7 s on 4 vCPUs (AMD EPYC).", "Together these used 12 vCPU-minutes."]}}